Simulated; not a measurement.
{"formula": "Sr4SbAsO", "space_group": "I4mm", "property": "point defect", "of": {"defect": "As on Sb's site"}, "method": {"name": "r²SCAN+rVV10 supercell at one k-point, searched from several starting structures in PBEsol, corrected for its size, and set against HSE06's band edges", "program": "VASP 6.6.1, with our DFT code for the band edges and the permittivity, and pydefect 0.10.1 for the correction"}, "notes": ["Charges from +2 to −2 were calculated, in a supercell of 56 atoms whose images lie 9.7 Å apart. There, at one mean-value k-point, away from Γ, VASP relaxed 17 defect structures with PBEsol, and then, with r²SCAN+rVV10, the best at each charge that the defect held. A relaxation stops, often at its first step in the second functional, once it is predicted to gain under 4 meV more in the first or 8 meV in the second, and that gain is counted. One that runs out of steps may have up to 50 meV left. The size correction (after Kumagai and Oba) uses a static permittivity of 14 to 21 by axis.", "O₂ is taken as no richer than at 1000 K and 1 bar, and all else is at 0 K.", "An electron that might trap itself beside it wasn't sought. Only the nearest neighbours are listed, so longer bonds may be left out.", "The remaining notes are on the crystal's structure and ground state.", "The gap in r²SCAN+rVV10 is typically 20 to 30% too narrow, by our tests.", "With spin–orbit coupling a gap in r²SCAN+rVV10 is usually too narrow, so it needn't be nearer the real one than the gap without."], "caution": "Some of these results are doubtful; see the notes after them.", "values": {"host_band_gap_eV": 1.74, "stable_charges": [0], "transition_levels": [], "formation_energy_with_fermi_level_at_valence_band_top_eV": {"0": 0.05}, "formation_energy_with_fermi_level_in_mid_gap_eV": 0.05, "growth_for_these_energies": {"favours_the_defect": "most", "chemical_potentials_from_elements_at_0_K_eV": {"As": -0.65, "Sb": -0.53}, "in_equilibrium_with": ["solid Sr₄As₂O from the Materials Project"]}, "opposite_growth": {"chemical_potentials_from_elements_at_0_K_eV": {"As": -3.55, "Sb": -3.41}, "in_equilibrium_with": ["solid Sr₄Sb₂O from the Materials Project"], "adds_to_formation_energy_eV": 0.02}}, "structure": {"cell": {"a": 4.871, "c": 17.063}, "sites": [["Sr", "2a", 0, 0, 0], ["Sr", "2a", 0, 0, 0.3498], ["Sr", "4b", 0, 0.5, 0.1608], ["Sb", "2a", 0, 0, 0.8039], ["As", "2a", 0, 0, 0.5317], ["O", "2a", 0, 0, 0.1465]], "relaxed_in": "r²SCAN+rVV10", "starting_structure": "a calculated one, made by putting other elements into a structure from the Materials Project or the Crystallography Open Database and relaxing it with the learned potential PET-OMat"}, "ground_state": {"method": "r²SCAN+rVV10", "program": "our DFT code", "energy_above_hull_meV_per_atom": 0, "magnetic_order": "none"}, "notes_on_the_results": {"notes": ["Aligned by the mean electrostatic potential, HSE06's valence-band top lies 0.21 eV below r²SCAN+rVV10's, and its conduction-band bottom 0.09 eV above r²SCAN+rVV10's, whose gap is 1.44 eV with the supercell's settings. These values leave out spin–orbit coupling, which narrows the ground state's gap by 0.13 eV. Unless it is said below, a deep level stays put while those edges move, so its depth changes by that edge's shift.", "The defect is neutral at every Fermi level, with no level in the gap.", "At a charge of 0, it has 9 Sr at 3.32 to 3.50 Å, where Sb had 9 Sr at 3.35 to 3.53 Å.", "With the Fermi level at the valence-band top, the formation energy is 2.73 eV at a charge of +2 and 2.91 eV at +1. By these runs those charges are never stable, and in a larger cell the defect may not keep them."], "on_the_method": {"known_error": "This sort of defect wasn't checked systematically, but donors' levels deeper than 0.1 eV were 0.4 eV from measured ones on average, and anion vacancies' 0.6 eV; formation energies were 0.5 eV off for Schottky and Frenkel pairs, nearly all in halides, and a like calculation of neutral oxygen vacancies was 0.8 eV off."}}, "run_times": {"this_property": ["Our DFT code, r²SCAN single point, 2 runs (7 atoms): 9 s (75 k-points) and 14 s (243 k-points) on 4 vCPUs (AMD EPYC).", "Our DFT code, r²SCAN single point with band energies, 6 runs (7 atoms, 75 k-points): from 7 s (bands at 6 k-points) to 19 s (bands at 50 k-points) on 4 vCPUs (AMD EPYC), summing to 62 s.", "Our DFT code, HSE06 single point (7 atoms, 72 k-points): 33 s on 16 vCPUs (AMD EPYC).", "Our DFT code, r²SCAN single point with band energies (7 atoms, 147 k-points, bands at 4 k-points): 13 s on 4 vCPUs (Intel Xeon).", "Our DFT code, r²SCAN DFPT Γ-point phonons, permittivity and Born charges with their ground state (7 atoms, 72 k-points, 576-point k-mesh for the density and further k-points of its own for the field's response): 1.9 min on 16 vCPUs (Intel Xeon).", "pydefect, finite-size charge corrections, 18 runs: 2 to 3 s each on 4 vCPUs, summing to 40 s.", "Its runs, timed or not, include those on the perfect crystal, and any on an element, but not those behind its hull of competing phases."]}}